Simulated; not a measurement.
{"formula": "Cs3Tl2Br7", "space_group": "I4/mmm", "property": "orbital make-up of the electronic states", "method": {"name": "r²SCAN+rVV10, with Löwdin's projections of the states", "program": "our DFT code", "known_error": "In our tests on 61 crystals, our DFT code and VASP agreed within 0.05 eV on a centre and 1 point on a share nine times in ten, but another choice of orbitals often changes a share by 10 to 60% of itself, and typically moves a centre by 0.1 eV, or by 0.3 for an early metal's d and 0.7 for a metal's p."}, "notes": ["Our DFT code projects the states on free atoms' orbitals, made orthogonal by Löwdin's method, and our own script averages over energy, so counts and shares are approximate.", "A shell's centre is the mean energy of the middle 80% of its filled states, over all its element's atoms, and its marks are the means around their 10% and 90% points. Its count includes its share of the bonds, so a formally empty shell has one too.", "Energies are from the Fermi level, and states are counted down to −17 eV. A shell may have gaps between its marks, so its centre is a mean and needn't be a level. Weight in a distant band can pull a mark far out, and the centre too.", "Densities of states are of both spins, and are converged to about 5%, except beside narrow peaks and in dips. Those at the Fermi level are averaged over about 0.1 eV, so beside a steep edge they take in its tail.", "The empty d shell of Cs isn't projected on, though those of Ca, Sr and Ba are. So the other atoms' figures take in part of that weight, and can read up to about a fifth higher than they would beside one of those three.", "The rest of the states lies in shells that aren't named, such as most elements' outer s, or in no orbital, as between the atoms. Most metals' empty p shells aren't projected on, so their neighbours' counts and shares take in part of that weight.", "These states are calculated without spin–orbit coupling, which would split Br 4p, Cs 5p and Tl 6p."], "caution": "The crystal's structure or ground state is in some doubt; see the notes after the results.", "values": {"filled_shells": {"Cs 5p": {"electrons_per_atom": 6.0, "centre_eV": -8.21, "lower_mark_eV": -8.3, "upper_mark_eV": -8.2}, "Tl 6s": {"electrons_per_atom": 1.5, "centre_eV": -5.32, "lower_mark_eV": -8.8, "upper_mark_eV": -0.5}, "Tl 6p": {"electrons_per_atom": 1.3, "centre_eV": null, "lower_mark_eV": null, "upper_mark_eV": -2.4}, "Br 4p": {"electrons_per_atom": 5.5, "centre_eV": -2.53, "lower_mark_eV": -4.3, "upper_mark_eV": -1.8}}, "states_at_the_fermi_level_per_eV_per_atom": 0.18, "mean_states_per_eV_per_atom_in_ranges_from_the_fermi_level": {"−1.5 to 0 eV": 0.1, "−0.3 to 0 eV": 0.17, "0 to 0.3 eV": 0.18, "0 to 1.5 eV": 0.11}, "shares_at_the_fermi_level_percent": {"Br 4p": 53, "Tl 6s": 37, "Tl 6p": 5, "the rest": 5}, "states_at_the_fermi_level_per_eV_per_atom_of_its_element": {"Tl 6s": 0.41, "Tl 6p": 0.056, "Br 4p": 0.17}}, "structure": {"cell": {"a": 5.686, "c": 29.449}, "sites": [["Cs", "2a", 0, 0, 0], ["Cs", "4e", 0, 0, 0.1806], ["Tl", "4e", 0, 0, 0.3997], ["Br", "2b", 0, 0, 0.5], ["Br", "4e", 0, 0, 0.3009], ["Br", "8g", 0, 0.5, 0.0959]], "relaxed_in": "r²SCAN+rVV10", "starting_structure": "a calculated one from the Alexandria database"}, "ground_state": {"method": "r²SCAN+rVV10", "program": "our DFT code", "energy_above_hull_meV_per_atom": 33, "magnetic_order": "none"}, "notes_on_the_results": {"notes": ["Part of Tl 6p lies far down, among the s bands, which pull its lower mark down to −15.3 eV, and can pull its centre too, which comes out at −6.65 eV, so neither is given as a value.", "Within 1.5 eV of the Fermi level the density of states, per eV and atom and averaged over about 0.1 eV, is highest (0.20) at +0.05 eV. It stays above half of that from −0.68 to +0.78 eV. Within 1.5 eV of the Fermi level it is lowest (0.018) at the upper end of that range.", "The remaining notes are on the crystal's structure and ground state.", "In our runs, under 1% of the halogen-rich crystals that began from a measured structure were metals without moments. So the real crystal may distort, split its valences or take moments, and have a gap, though HSE06 seldom opened one in such a metal's own structure."]}, "run_times": {"this_property": ["Our DFT code, r²SCAN+rVV10 single point with density of states (12 atoms, 7×7×7 k-mesh, 12×12×12 k-mesh for the density of states): 61 s on 16 vCPUs (Intel Xeon)."]}}